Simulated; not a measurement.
{"title": "On bare amorphous HfO₂, one Hf atom takes 1 acnac", "sort": "removal by an acid", "process": "A model of a step in thermal atomic layer etching. Materials and reagents are varied systematically, so this pair needn't be a known or workable etch.", "surface": "bare amorphous HfO₂. The reacting atom is one of the top Hf atoms, chosen for its low coordination. It starts with 5 O as neighbours.", "notation": "Each energy is that of its equation's right side less the left, so it's negative where energy is released. What isn't in square brackets is a gas. acnac is 4-iminopent-2-en-2-olate.", "series": [{"series": "On oxides, a metal atom takes 1 acnac", "what_changes": "the surface", "here": "bare amorphous HfO₂"}, {"series": "On bare amorphous HfO₂, one Hf atom takes 1 of an anionic ligand", "what_changes": "the ligand", "here": "acnac"}, {"series": "On bare amorphous HfO₂, one Hf atom takes one acnac after another", "what_changes": "their number", "here": 1}], "method": {"slab": "The slab was cut from a glass that the learned potential PET-MAD-S 1.6 quenched from the melt, and that r²SCAN+rVV10 relaxed to zero stress. Its lower part is held, and carries three split water molecules. That potential placed the water, and annealed the slab, and r²SCAN+rVV10 then chose among several forms. For this record DFT relaxed all but the 49 held atoms of the slab's 93 (Hf₂₈H₆O₅₉), in a periodic cell of 11.05 by 10.82 Å at 92° (1.19 nm²) that is 30 Å high.", "dft": "Plane-wave PAW DFT in our DFT code, with a cutoff of 570 eV (around which the plane waves fade out), the Γ point alone, Gaussian smearing of 0.02 eV and a dipole correction. Each gas is one molecule in a box, at the same cutoff. Structures were converged on r²SCAN+rVV10's own forces, to 0.03 eV/Å unless a doubt says otherwise, by our optimiser, in which a learned potential only chooses the next point. Each energy is then a single point with a search for lower electronic states, magnetic ones included. The values in HSE06-D3(BJ), rev-vdW-DF2, RPBE and ωB97M-V are such single points on r²SCAN+rVV10's structures, and not those methods' own minima or saddles. RPBE has no dispersion term, so can put a state that dispersion binds, as it does a large adsorbed molecule, far too high.", "search": "Each changed surface was searched with the potential PET-MAD-S 1.6, learned from r²SCAN without spin, with D3(BJ) added, in 432 relaxations from random starts, short hot dynamics, ligands placed anew, hops of anions and hops of protons. Only forms in which every ligand is whole and bonded to the reacting atom, and no other metal atom has moved by over 1.6 Å, were counted. Those counts include a deeper search, from new starts and with more moves of anions, for the surface with 1 acnac on its Hf atom and 1 H on its O atoms. Molecules' shapes and spins were searched with the learned potential OrbMol-v2. DFT relaxed the lowest one or few of each, and its own lowest is given. A lower form may exist."}, "known_errors": ["This sort missed our check against whether acetylacetone etches oxide powders continuously, a little or not at all, which tests only an order. Over 9 cases, the energy of an atom's whole removal from one flat face in r²SCAN+rVV10 put 7 of 20 like pairs (35%) in the measured order, where the mark was 75% and chance gives 50%. So these energies alone don't tell which oxides an acid etches. No other acid was tested. Split afterwards, 4 of 6 pairs of one valence were right, but only 3 of the other 14. The likely reason is that these energies lack the entropy of the gas that is used up, and so favour a metal that takes more ligands.", "A search with twice the effort and another seed led DFT to a form of one of the changed surfaces over 0.1 eV lower in 11 of 46 repeated cases (by up to 1.33 eV). Those repeats were made without any deeper search. On halides, slabs with 1.5 to 2.1 times the atoms changed 12 cases' energies by 0.076 eV on average (2.1% of their mean size), and by at most 0.22. VASP, on the same structures and where it found the same total moments, changed 26 cases' energies by 0.035 eV on average (1.3% of their mean size), and by at most 0.18. A finer k-mesh changed 24 cases' energies by 0.007 eV on average (0.2% of their mean size), and by at most 0.08.", "With two or more ligands on the atom, one search alone can miss a far lower form. ", "Molecules and crystals passed our check of the changes between like cases, against measured or tabulated enthalpies, which include the vibrations that these energies lack. r²SCAN+rVV10's mean errors, with their shares of the enthalpies' mean size, were 0.17 eV (5%) for 19 sublimations of halides, 0.10 eV (9%) for 13 gaseous dimers and adducts, 0.31 eV (33%) for 9 gas reactions that each exchange two to four F for Cl (half of it from InF₃ alone) and 0.33 eV (35%) for 4 reactions that form gaseous acetylacetonates. In the first two groups its values mostly lie above the enthalpies. On r²SCAN+rVV10's structures the four shares were 4, 8, 50 and 52% in HSE06-D3(BJ); 11, 10, 39 and 46% in rev-vdW-DF2; 43, 42, 41 and 53% in RPBE; 4, 5, 35 and 24% in ωB97M-V.", "Energies are electronic ones, extrapolated to no smearing, with no zero-point, thermal or entropy terms and no spin–orbit coupling. They hold for this slab and coverage, and the slab's size wasn't varied for this case.", "These are differences between minima. No barrier was calculated, nor any decomposition of the ligands, and each gas is the one written molecule, though some would condense or form larger ones."], "doubts": ["This is one patch of 1.2 nm² of one glass, whose sites differ from each other and from other patches'."], "values": [{"quantity": "energy to take up the last ligand from its acid", "definition": "[the starting surface] + Hacnac → [the surface with 1 acnac on its Hf atom and 1 H on its O atoms]", "eV": {"r²SCAN+rVV10": -3.05, "HSE06-D3(BJ)": -3.12, "rev-vdW-DF2": -2.63, "RPBE": -1.23, "ωB97M-V": -3.18}, "agreement": "The 4 methods with dispersion agree on the sign, and span 0.55 eV, or 18% of r²SCAN+rVV10's value. RPBE, without dispersion, has the same sign as r²SCAN+rVV10."}], "states": {"about": "All of these are r²SCAN+rVV10's, unless a key names another method. An atom's number is its place in the cell, and a bonded neighbour is any atom within about 1.3 times the sum of the covalent radii. A slab's gap and edges are those of the whole thin slab at its k-points, surface states and underside included, so they aren't the material's own. The dipole is the whole cell's, and is positive where its positive end is on top. Numbers differ from state to state. Positions are those of the reacting atom, its ligands and their bonded neighbours, or of the atoms around a vacancy, with the vacuum along +z.", "each": [{"state": "the starting surface", "formula": "Hf₂₈H₆O₅₉", "bonded_neighbours_Å": {"Hf84": "O68 2.01, O83 2.01, O54 2.02, O81 2.06, O78 2.22"}, "bonds_that_tie_it_to_the_surface_Å": {"Hf84": [2.01, 2.01, 2.02, 2.06, 2.22]}, "bader_charges_e": {"Hf84": 2.67}, "gap_eV": {"r²SCAN+rVV10": 4.29, "HSE06-D3(BJ)": 5.35}, "band_edges_from_the_vacuum_eV": {"r²SCAN+rVV10": {"highest_filled": -7.09, "lowest_empty": -2.8}, "HSE06-D3(BJ)": {"highest_filled": -7.79, "lowest_empty": -2.43}}, "dipole_e_Å": -0.37, "positions_Å": "O54 0.50 6.81 13.90; O68 3.05 8.14 14.26; O78 0.85 4.96 15.83; O81 3.36 5.31 15.56; O83 0.99 8.44 15.93; Hf84 1.97 6.80 15.29"}, {"state": "the surface with 1 acnac on its Hf atom and 1 H on its O atoms", "formula": "Hf₂₈C₅H₁₅NO₆₀", "other_starts_relaxed_by_dft_lie_higher_by_eV": [0.1, 0.18, 0.27], "bonded_neighbours_Å": {"Hf84": "O95 2.08, O81 2.09, O68 2.15, O83 2.19, O78 2.25, O54 2.30, N101 2.20", "H94": "O82 0.96"}, "bonds_that_tie_it_to_the_surface_Å": {"Hf84": [2.09, 2.15, 2.19, 2.25, 2.3]}, "ligands'_bonds_to_metal_atoms_Å": ["acnac: O95–Hf84 2.08, N101–Hf84 2.20"], "rise_from_its_starting_place_Å": 0.36, "bader_charges_e": {"Hf84": 2.73, "O95": -1.24, "N101": -1.33, "sum over the ligands": -0.62}, "gap_eV": {"r²SCAN+rVV10": 3.64, "HSE06-D3(BJ)": 4.46}, "band_edges_from_the_vacuum_eV": {"r²SCAN+rVV10": {"highest_filled": -5.58, "lowest_empty": -1.94}, "HSE06-D3(BJ)": {"highest_filled": -6.03, "lowest_empty": -1.56}}, "dipole_e_Å": 0.25, "positions_Å": "O54 0.48 6.86 13.99; O68 3.01 8.12 14.24; O78 0.93 4.87 15.82; O81 3.39 5.23 15.28; O82 3.12 10.71 16.69; O83 1.03 8.72 15.84; Hf84 2.07 6.80 15.65; H94 2.59 10.56 17.48; O95 1.32 6.74 17.58; C96 1.50 7.45 18.64; C97 0.34 7.47 19.59; C98 2.68 8.10 18.93; C99 3.82 8.01 18.09; C100 5.15 8.45 18.61; N101 3.74 7.52 16.87; H102 -0.52 7.93 19.09; H103 0.05 6.45 19.84; H104 0.56 8.02 20.50; H105 2.79 8.58 19.89; H106 5.85 7.61 18.53; H107 5.54 9.27 18.00; H108 5.10 8.77 19.65; H109 4.66 7.46 16.44"}, {"state": "Hacnac", "formula": "C₅H₉NO", "bonded_neighbours_Å": {"H1": "N8 1.02"}, "bader_charges_e": {"H1": 0.51, "O2": -1.21, "N8": -1.28}}]}, "run_times": ["r²SCAN+rVV10 relaxation in our DFT code, with the learned potential PET-MAD choosing the steps, 5 runs (93 to 109 atoms): 36 to 200 s each on 16 vCPUs (AMD EPYC, Intel Xeon).", "r²SCAN+rVV10 single point in our DFT code, with a search for lower electronic states, 5 runs (93 to 109 atoms): 109 to 343 s each on 16 vCPUs (AMD EPYC, Intel Xeon).", "search for low forms with the learned potential PET-MAD and D3(BJ), 4 runs (96 to 109 atoms): 854 to 2,325 s each on 16 vCPUs (AMD EPYC, Intel Xeon).", "search for low forms with the learned potential PET-MAD and D3(BJ) (93 atoms): 1,671 s on 32 vCPUs (AMD EPYC).", "rev-vdW-DF2 single point in our DFT code, with a search for lower electronic states, 2 runs (93 to 109 atoms): 45 to 51 s each on 16 vCPUs (AMD EPYC).", "RPBE single point in our DFT code, with a search for lower electronic states, 2 runs (93 to 109 atoms): 38 to 46 s each on 16 vCPUs (AMD EPYC).", "HSE06-D3(BJ) single point in our DFT code, with a search for lower electronic states, 2 runs (93 to 109 atoms): 17 to 20 s each on one H200.", "ωB97M-V single point in our DFT code, with a search for lower electronic states, 2 runs (93 to 109 atoms): 39 to 49 s each on one H200.", "search for a molecule's low forms with the learned potential OrbMol-v2 (16 atoms): 68 s on 8 vCPUs (Intel Xeon).", "r²SCAN+rVV10 relaxation of a molecule in our DFT code, with the learned potential OrbMol-v2 choosing the steps (16 atoms): 30 s on 16 vCPUs (AMD EPYC).", "r²SCAN+rVV10 single point of a molecule in our DFT code, with a search for lower electronic states (16 atoms): 53 s on 8 vCPUs (AMD EPYC).", "rev-vdW-DF2 single point of a molecule in our DFT code, with a search for lower electronic states (16 atoms): 33 s on 8 vCPUs (AMD EPYC).", "RPBE single point of a molecule in our DFT code, with a search for lower electronic states (16 atoms): 18 s on 8 vCPUs (AMD EPYC).", "HSE06-D3(BJ) single point of a molecule in our DFT code, with a search for lower electronic states (16 atoms): 19 s on one H200.", "ωB97M-V single point of a molecule in our DFT code, with a search for lower electronic states (16 atoms): 20 s on one H200."]}